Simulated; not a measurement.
{"formula": "SrAu5Ga", "space_group": "I-4m2", "property": "electric field gradients and quadrupole couplings", "method": {"name": "r²SCAN", "program": "dft", "known_error": "These runs use's own PAW data, which differ from the ground state's."}, "notes": ["The gradients are for atoms at rest. Vzz is the tensor's principal value of largest size. A coupling is the size of eQVzz/h, for the isotope's tabulated quadrupole moment Q (Stone, IAEA, INDC(NDS)-0833, 2021). A site's number counts its element's sites in the structure's order.", "Spin–orbit coupling is left out, which can move the gradients at and beside Au. In our tests it moved some heavy elements' by next to nothing, and Bi's in Bi₂Se₃ by over half."], "caution": "Some of these results are doubtful; see the notes after them.", "values": {"sites": {"Sr": {"Vzz_1e21_V_per_m2": -1.51, "asymmetry": 0.0, "isotope": "87Sr", "quadrupole_coupling_size_MHz": 11.2, "highest_NQR_line_MHz": 1.86}, "Au1": {"Vzz_1e21_V_per_m2": 4.64, "asymmetry": 0.0, "Vzz_axis": "along c (towards a neighbouring Ga)", "isotope": "197Au", "quadrupole_coupling_size_MHz": 61.4, "highest_NQR_line_MHz": 30.7}, "Au2": {"Vzz_1e21_V_per_m2": -11.8, "asymmetry": 0.93, "Vzz_axis": "towards a neighbouring Au", "isotope": "197Au", "quadrupole_coupling_size_MHz": 157, "highest_NQR_line_MHz": 89.0}, "Ga": {"Vzz_1e21_V_per_m2": -4.1, "asymmetry": 0.0, "isotope": "69Ga", "quadrupole_coupling_size_MHz": 17.0, "highest_NQR_line_MHz": 8.48}}}, "structure": {"cell": {"a": 7.218, "c": 5.325}, "sites": [["Sr", "2a", 0, 0, 0], ["Au", "2c", 0, 0.5, 0.25], ["Au", "8g", 0.3056, 0.3056, 0], ["Ga", "2d", 0, 0.5, 0.75]], "relaxed_in": "r²SCAN", "starting_structure": "a guess, made by putting other elements into another crystal's structure, and relaxing or resizing it with learned potentials"}, "ground_state": {"method": "r²SCAN", "program": "dft", "energy_above_hull_meV_per_atom": 27, "magnetic_order": "none"}, "notes_on_the_results": {"notes": ["By Löwdin's projections in the DFT code, Au1's d orbitals hold 9.70 electrons, and dxy + dx²−y² − (dxz + dyz)/2 − dz² is +0.08, with z along the axis of Vzz; Au2's d orbitals hold 9.71 electrons, and dxy + dx²−y² − (dxz + dyz)/2 − dz² is +0.01, with z along the axis of Vzz. These counts move charge from anions to cations, so they compare only between sites with like neighbours, and to about 0.03 electron. A positive imbalance makes Vzz more positive, but uneven p orbitals, which aren't counted, often outweigh it.", "The gradient at Au1 and Au2 is less sure than the known error says. Those of linear gold(I) were 11 to 38% too small, and those of square-planar gold(III) up to 1.9 mm/s off, most of all where the measured one is near zero.", "At Sr and Ga, a coarser mesh of k-points may change the gradient by up to a quarter, or by 0.04 × 10²¹ V/m² where it is small.", "Where the asymmetry is near 1, Vzz's sign and axis say little."]}, "run_times": {"this_property": ["r²SCAN single point with electric field gradients (7 atoms, 2,916 k-points): 3.8 min on 4 vCPUs (Intel Xeon).", "r²SCAN single point with electric field gradients on a coarser k-mesh as a check (7 atoms, 1,372 k-points): 55 s on 4 vCPUs (Intel Xeon).", "r²SCAN single point (7 atoms, 640 k-points): 27 s on 4 vCPUs (AMD EPYC).", "Together these used 20 vCPU-minutes."]}}